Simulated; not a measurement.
{"formula": "Hf3N4", "space_group": "I-43d", "property": "the elastic constants, and the bulk, shear and Young's moduli", "method": {"name": "small strains, starting from the crystal as relaxed in revPBE+D3", "program": "our DFT code", "run_in": "revPBE+D3", "as_run": ["Our DFT code strained the relaxed crystal, in revPBE+D3."], "in_general": "The cell is strained slightly along each independent direction, its atoms are relaxed, and the elastic constants are read from the stresses, in the ground state's own method and magnetic order. The moduli are Hill's means for a dense polycrystal at 0 K. They say how a perfect crystal gives at first, and nothing of when it yields or breaks. Our DFT code, VASP or ABINIT gives the forces and stresses, and our own scripts fit the constants to them. Outside our DFT code they also relax the atoms, and they correct VASP's stress for its cutoff."}, "notes": ["Our DFT code strained the relaxed crystal, in revPBE+D3."], "structure": {"cell": {"a": 6.667}, "sites": [["Hf", "12a", 0.375, 0, 0.25], ["N", "16c", 0.0691, 0.0691, 0.0691]], "relaxed_in": "revPBE+D3", "starting_structure": "a measured one from the Crystallography Open Database"}, "values": {"bulk_modulus_in_GPa": 242, "shear_modulus_in_GPa": 145, "Young's_modulus_in_GPa": 363}, "notes_on_the_results": {"notes": ["Elastic constants in GPa (atoms relaxed under strains of about 1%): C₁₁ = 450, C₁₂ = 138, C₄₄ = 138.", "A polycrystal, by Hill's mean: bulk modulus 242 GPa, shear modulus 145 GPa, Young's modulus 363 GPa, Poisson's ratio 0.25."]}, "run_times": {"this_calculation": ["Our DFT code, revPBE+D3 relaxation in a fixed cell for the elastic constants, 3 runs (14 atoms, 5×5×5 k-mesh): from 8 s (1 step) to 42 s (5 steps) on 4 vCPUs, summing to 73 s."]}}